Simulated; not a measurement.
{"formula": "BaPd2GeAs", "space_group": "I4/mmm", "property": "optical response and colour of a metal", "method": {"name": "r²SCAN", "program": "dft", "known_error": "In our tests on 21 metals, its reflectance near 633 nm missed the measured one by 4 percentage points in the median, but by 19 to 28 in copper, TiN and AuAl₂, and in an earlier test by 38 in VN."}, "notes": ["The spectrum is that of independent particles, without local fields or spin–orbit coupling. The free electrons' damping isn't calculated, but taken as 0.1 eV. The transitions between bands are smeared by 0.1 eV, and their lifetimes, which would smooth peaks and dips, are left out.", "A reflectance is a flat surface's at normal incidence, and the colour is that of its mirror reflection in daylight. They and ε are means over polarisations. The film is free-standing and has that mean ε, and the sunlight is AM1.5G. The sphere is far smaller than the wavelength, and a value for a range is a mean over photon energy.", "The lowest plasmon is taken as the first energy at which ε₁ rises through zero with an ε₂ under 2, or under 5 if that zero is sharp. The strongest peak of energy loss can lie far higher. Over 8 eV ε₁ often grazes zero, so the plasmon can be many eV wide, and another zero could have counted. Its energy hasn't been tested against measurement."], "structure": {"cell": {"a": 4.447, "c": 21.308}, "sites": [["Ba", "4e", 0, 0, 0.1221], ["Pd", "4c", 0, 0.5, 0], ["Pd", "4e", 0, 0, 0.3087], ["Ge", "4d", 0, 0.5, 0.25], ["As", "4e", 0, 0, 0.4342]], "relaxed_in": "r²SCAN", "starting_structure": "a calculated one, made by putting other elements into a structure from the Materials Project or the Crystallography Open Database and relaxing it with the learned potential PET-OMat"}, "values": {"unscreened_plasma_energy_of_free_electrons_eV": 4.47, "least_unscreened_plasma_energy_over_polarisations_eV": 2.59, "polarisation_of_plasmon_and_onset": "across c", "lowest_plasmon_eV": 12.51, "interband_onset_eV": null, "reflectance_percent": {"450 nm": 40, "550 nm": 44, "633 nm": 48, "650 nm": 49}, "permittivity_at_633_nm": {"ε1": -2.4, "ε2": 11}, "interband_ε2": {"0.5 eV": 44, "0.75 eV": 31, "1 eV": 29, "1.25 eV": 19, "1.5 eV": 13, "2 eV": 10, "3 eV": 6.9, "5 eV": 6.8}, "plasmonic_quality_−ε1/ε2_at_633_nm": 0.22, "colour_CIELAB": {"L*": 73, "a*": 1, "b*": 6, "C*": 6}, "sunlight_absorbed_by_an_opaque_piece_percent": 43, "daylight_through_a_10_nm_film_percent": 41, "width_of_hyperbolic_range_eV": 0.0, "absorption_of_a_small_sphere_in_water_um2_per_um3": {"400 to 700 nm": 26, "700 to 1350 nm": 8.1}, "mean_interband_ε2_from_800_to_2500_nm": 26}, "ground_state": {"method": "r²SCAN", "program": "dft", "energy_above_hull_meV_per_atom": 53, "magnetic_order": "none"}, "notes_on_the_results": {"notes": ["The free electrons' plasma energy is 4.47 eV (5.2 across c and 2.6 along c). The plasmon is given for light polarised across c, where the crystal conducts best. That polarisation's ε₁ first rises through zero at 3.28 eV, but with an ε₂ of 5.4 that is too damped to count as a plasmon. The lowest zero that is sharp, or has little loss, is the plasmon at 12.51 eV.", "For light polarised across c, the ε₂ of the transitions between bands is already over 1 at 0.3 eV, the lowest energy that is looked at, so no onset is given. A clear window, in which it stays under 1 just above the plasmon, is looked for only where the plasmon lies under 5 eV.", "At 633 nm, depending on the polarisation, it reflects 51% across c and 44% along c, a contrast of 7 points.", "The absorption of a small sphere of it in water has no strong, clear peak between 0.5 and 5 eV, but rises to 55 μm² per μm³ by 5 eV. The sphere's plasmon needs ε₁ near −3.5 and a small ε₂.", "From 2.29 eV to 3.27 eV, ε₁ is negative for one polarisation and positive for another, and that is the widest of several such stretches. But to count as hyperbolic it has to be larger in size than ε₂ in both, and no such range is 0.05 eV wide. Within that stretch it comes nearest at 2.73 eV, where ε is −2.0 + 8.2i across c and 1.7 + 6.9i along c."]}, "run_times": {"this_property": ["r²SCAN single point with independent-particle optics (10 atoms, 288 k-points, 168 bands, k·p interpolation between the k-points): 1.8 min on 4 vCPUs (AMD EPYC)."]}}